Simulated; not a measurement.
{"formula": "GdAuSe2", "space_group": "P-42_1m", "property": "band gap", "method": {"name": "HSE06, without phonons or spin–orbit coupling, but for the values that name the coupling", "program": "dft", "known_error": "In our tests on 150 semiconductors to which it gave 1 to 4 eV, HSE06 missed the measured gap by 0.3 eV on average, and was up to about 1 eV too narrow in ionic ones."}, "notes": ["Whether the gap is direct is judged in the zone of the magnetic cell, which is twice as large as the crystal's primitive cell and folds its bands.", "That is with the moments along c, and is only an estimate, since a magnet's band edges may be other states in the two methods.", "The remaining notes are on the crystal's structure and ground state.", "r²SCAN can choose the wrong magnetic order, or give one to a crystal that really has none."], "caution": "The crystal's structure or ground state is in some doubt; see the notes after the results.", "structure": {"cell": {"a": 6.609, "c": 4.517}, "sites": [["Gd", "2c", 0, 0.5, 0.1935], ["Au", "2a", 0, 0, 0], ["Se", "4e", 0.2001, 0.7001, 0.7149]], "relaxed_in": "r²SCAN", "starting_structure": "a calculated one from the Alexandria database"}, "values": {"band_gap_eV": 1.1, "gap_type": "direct", "least_direct_gap_eV": 1.1, "band_gap_with_spin_orbit_eV": 1.09}, "ground_state": {"method": "r²SCAN", "program": "dft", "energy_above_hull_meV_per_atom": 83, "band_gap_eV": 0.62, "band_gap_with_spin_orbit_eV": 0.61, "magnetic_order": "antiferromagnetic"}, "notes_on_the_results": {"notes": ["The gap with spin–orbit coupling is HSE06's, less the 0.01 eV that the coupling takes from the gap in r²SCAN on this structure.", "The remaining notes are on the crystal's structure and ground state.", "Another structure of this formula, one built by analogy with a form of GdCuSe₂, in space group Pbcm, lies 18 meV per atom below the crystal."]}, "run_times": {"this_property": ["HSE06 single point with band energies, 2 runs (16 atoms, 3×3×3 k-mesh, bands at 5 k-points, spin-polarised): 2.0 to 3.0 min each on 16 vCPUs (Intel Xeon).", "PBEsol+U single point, 2 runs (16 atoms, 2×2×2 k-mesh, spin-polarised): 6 to 7 s each on 4 vCPUs (AMD EPYC).", "PBEsol+U search for the lowest filling of the orbitals (16 atoms, 2×2×2 k-mesh, spin-polarised, light settings): 28 s on 4 vCPUs (AMD EPYC).", "Together these used 81 vCPU-minutes."]}}